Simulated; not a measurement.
{"formula": "ZnSnAsP", "space_group": "I2_12_12_1", "property": "Raman spectrum", "method": {"name": "harmonic modes at Γ, from force constants, Born charges and Raman tensors by perturbation theory in r²SCAN, with Placzek's formula for a powder's areas at 532 nm and 300 K, off resonance", "program": "The DFT code, with our own scripts for the modes, their symmetries and their areas", "known_error": "In our tests on 40 insulators, half of 110 measured Raman lines were met within 1.4%, and nine in ten within 7%; the line of largest area was the one that is measured strongest in 8 of 10 crystals (whose spectra we took from memory), and no efficiency was set against a measured one."}, "notes": ["Strongest means of largest area. Widths aren't calculated, and a narrow line may stand taller.", "Stability away from Γ wasn't calculated.", "The values leave out spin–orbit coupling."], "caution": "Some of these results are doubtful; see the notes after them.", "structure": {"cell": {"a": 5.737, "b": 5.766, "c": 11.557}, "sites": [["Zn", "4c", 0, 0.25, 0.1164], ["Sn", "4c", 0, 0.25, 0.6236], ["As", "4a", 0.779, 0, 0.25], ["P", "4b", 0.25, 0.0169, 0]], "relaxed_in": "r²SCAN", "starting_structure": "a calculated one, made by putting other elements into a structure from the Materials Project or the Crystallography Open Database and relaxing it with the learned potential PET-OMat"}, "values": {"lines_allowed_by_symmetry": 21, "strongest_line_cm-1": 210, "strongest_line_percent_of_area": 35, "strongest_line_efficiency_1e-9_per_cm_per_sr": 9500, "total_efficiency_1e-9_per_cm_per_sr": 27000, "lines": [{"frequency_cm-1": 75, "symmetry": "B2", "area_percent_of_strongest": "<1", "kinetic_energy_and_motion": "Sn 43%, Zn 32%, As 15%"}, {"frequency_cm-1": 77, "symmetry": "B3", "area_percent_of_strongest": "<1", "kinetic_energy_and_motion": "Sn 41%, Zn 34%"}, {"frequency_cm-1": 90, "symmetry": "B1", "area_percent_of_strongest": 6, "kinetic_energy_and_motion": "Zn 42%, Sn 33%, As 20%"}, {"frequency_cm-1": 95, "symmetry": "A", "area_percent_of_strongest": 3, "kinetic_energy_and_motion": "Sn 41%, Zn 36%, As 19%"}, {"frequency_cm-1": 98, "symmetry": "B2", "area_percent_of_strongest": 12, "kinetic_energy_and_motion": "As 36%, Zn 34%, Sn 30%"}, {"frequency_cm-1": 111, "symmetry": "B3", "area_percent_of_strongest": 11, "kinetic_energy_and_motion": "Zn 44%, Sn 42%"}, {"frequency_cm-1": 167, "symmetry": "B3", "area_percent_of_strongest": 8, "kinetic_energy_and_motion": "Zn 73%, Sn 26%; stretches Zn–As"}, {"frequency_cm-1": 171, "symmetry": "B2", "area_percent_of_strongest": 5, "kinetic_energy_and_motion": "Zn 64%, Sn 35%"}, {"frequency_cm-1": 196, "symmetry": "A", "area_percent_of_strongest": 6, "kinetic_energy_and_motion": "Zn 52%, Sn 48%"}, {"frequency_cm-1": 210, "symmetry": "A", "area_percent_of_strongest": 100, "kinetic_energy_and_motion": "As 79%"}, {"frequency_cm-1": 210, "symmetry": "B1", "area_percent_of_strongest": 16, "kinetic_energy_and_motion": "As 79%"}, {"frequency_cm-1": 222, "symmetry": "B2", "area_percent_of_strongest": 3, "kinetic_energy_and_motion": "As 60%, Zn 39%; stretches Zn–As"}, {"frequency_cm-1": 224, "symmetry": "B1", "area_percent_of_strongest": 12, "kinetic_energy_and_motion": "As 73%, Zn 15%; stretches Zn–As"}, {"frequency_cm-1": 232, "symmetry": "B3", "area_percent_of_strongest": 8, "kinetic_energy_and_motion": "As 58%, Sn 34%"}, {"frequency_cm-1": 234, "symmetry": "B2", "area_percent_of_strongest": 10, "kinetic_energy_and_motion": "As 62%, Sn 38%"}, {"frequency_cm-1": 308, "symmetry": "B3", "area_percent_of_strongest": 2, "kinetic_energy_and_motion": "P 79%, Zn 20%; stretches Zn–P"}, {"frequency_cm-1": 313, "symmetry": "B1", "area_percent_of_strongest": 4, "kinetic_energy_and_motion": "P 86%; stretches Zn–P"}, {"frequency_cm-1": 315, "symmetry": "B2", "area_percent_of_strongest": 7, "kinetic_energy_and_motion": "P 80%; stretches Zn–P"}, {"frequency_cm-1": 321, "symmetry": "B3", "area_percent_of_strongest": 13, "kinetic_energy_and_motion": "P 86%"}, {"frequency_cm-1": 325, "symmetry": "A", "area_percent_of_strongest": 47, "kinetic_energy_and_motion": "P 89%; stretches Zn–P"}, {"frequency_cm-1": 328, "symmetry": "B1", "area_percent_of_strongest": 13, "kinetic_energy_and_motion": "P 90%"}], "optical_modes_by_where_symmetry_allows_them": {"Raman": "4A", "Raman and infrared": "5B1 + 6B2 + 6B3"}, "mean_electronic_permittivity": 11.94}, "ground_state": {"method": "r²SCAN", "program": "dft", "energy_above_hull_meV_per_atom": 5, "magnetic_order": "none"}, "notes_on_the_results": {"notes": ["With a least direct gap of only 0.76 eV in r²SCAN, the Raman strengths are rough, and in our test a gap of 1.2 eV gave ZnO the wrong strongest line. They grow fast as a gap narrows, so any error in the gap shows in them, and a laser of 2.33 eV that is near the real gap, or above it, gives other strengths, by resonance.", "Polar modes are given at their transverse frequencies, with only the Raman area that is scattered within about 15 cm⁻¹ of those. Their longitudinal and oblique waves scatter at other frequencies, up to 335 cm⁻¹, and are left out of the lines, the total and the shares.", "The remaining notes are on the crystal's structure and ground state.", "At its size, the gap in r²SCAN is typically 20 to 40% too narrow, by our tests, and can be under half the real one."]}, "run_times": {"this_property": ["r²SCAN DFPT Γ-point phonons, permittivity and Born charges with their ground state (8 atoms, 200 k-points, further k-points of its own for the field's response): 6.9 min on 16 vCPUs (AMD EPYC).", "r²SCAN DFPT Raman tensors and χ⁽²⁾ with their ground state (8 atoms, 4×4×4 k-mesh, 9×9×9 k-mesh for the density and further k-points of its own for the field's response): 19 min on 16 vCPUs (AMD EPYC).", "Together these used 7.0 vCPU-hours."]}}